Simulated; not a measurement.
{"formula": "Tm2O3", "space_group": "Ia-3", "property": "phonon spectrum", "method": {"name": "harmonic phonons by finite displacements in r²SCAN", "program": "Our DFT code for the forces and phonopy 4.13 for the interpolation, with our own scripts for the force constants and sums", "known_error": "In our tests of r²SCAN on insulators without moments, the highest optical frequency at Γ, without any longitudinal shift, was typically 1.3% from the measured one (91 crystals) and the entropy at 298 K 1.2% (62), with nine in ten within about 6 and 4%, but one soft polar mode was 30% too low."}, "notes": ["The force constants are from frozen waves at 3 distinct wavevectors, on a superlattice that is at least 17 Å across.", "The LO–TO splitting is from Born charges and ε∞ found by perturbation theory in our DFT code with r²SCAN.", "The optical frequencies at Γ are without the shift of the longitudinal modes.", "The sums over the modes are given whether or not the crystal survives to each temperature, and leave out anharmonicity and thermal expansion.", "The sums also lack the part of the 4f electrons that are held in the core.", "An instability between the calculated wavevectors could be missed, as could a weak one to a uniform strain.", "The Debye temperature is that of a Debye spectrum with the same mean frequency, and can lie far from the usual one, which rests on the sound waves.", "The dispersion's lines are in the reciprocal axes of the conventional cell, and run from Γ up to the wave that doubles the primitive cell. A point with * is interpolated, which is least sure for the lowest branches, and can make a real mode imaginary. At ζ = 0 the longitudinal modes have their shift for that direction. Only the lowest and the highest modes are listed, and … stands for the rest.", "Our tests of these vibrations against measurement had no crystal with a partly filled 4f shell in the core.", "The remaining notes are on the crystal's structure and ground state.", "Tm is calculated as trivalent, with its 4f electrons held in the core, so their moment and levels are left out. Its PAW file is pslibrary's, regenerated with an added f projector that was set by agreement with VASP.", "Tm's empty 4f level may really lie below the conduction band, and narrow the gap.", "The gap in r²SCAN is usually too narrow, unless a real 4f level lies inside it."], "caution": "The crystal's structure or ground state is in some doubt; see the notes after the results.", "structure": {"cell": {"a": 10.385}, "sites": [["Tm", "8a", 0, 0, 0], ["Tm", "24d", 0.2833, 0, 0.25], ["O", "48e", 0.0979, 0.1412, 0.6299]], "relaxed_in": "r²SCAN", "starting_structure": "a measured one from the Crystallography Open Database"}, "values": {"has_imaginary_modes": false, "highest_frequency_cm-1": 627, "optical_frequencies_at_gamma_cm-1": [85, 92, 92, 92, 100, 100, 100, 100, 100, 105, 105, 105, 118, 118, 118, 122, 129, 129, 129, 136, 136, 136, 139, 139, 139, 148, 148, 148, 149, 149, 178, 180, 180, 180, 184, 184, 185, 185, 185, 186, 186, 186, 224, 224, 224, 293, 293, 293, 320, 324, 324, 324, 329, 329, 329, 337, 337, 337, 339, 339, 339, 348, 348, 366, 366, 366, 367, 367, 367, 372, 372, 375, 375, 375, 378, 396, 396, 396, 402, 402, 407, 407, 417, 417, 417, 430, 430, 430, 446, 455, 455, 455, 459, 480, 480, 480, 493, 493, 493, 510, 510, 510, 531, 548, 548, 548, 575, 575, 575, 591, 597, 597, 606, 606, 616, 616, 616], "highest_longitudinal_frequency_at_gamma_cm-1": 623, "frequencies_at_zone_boundary_cm-1": {"N": [56, 56, 68, 68, 82, 82, 95, 95, 96, 96, 102, 102, 106, 106, 110, 110, 120, 120, 121, 121, 124, 124, 127, 127, 132, 132, 135, 135, 144, 144, 149, 149, 163, 163, 173, 173, 178, 178, 193, 193, 197, 197, 204, 204, 206, 206, 211, 211, 295, 295, 308, 308, 314, 314, 316, 316, 322, 322, 333, 333, 337, 337, 342, 342, 352, 352, 360, 360, 366, 366, 373, 373, 377, 377, 389, 389, 394, 394, 397, 397, 406, 406, 411, 411, 416, 416, 424, 424, 426, 426, 434, 434, 459, 459, 477, 477, 487, 487, 491, 491, 503, 503, 505, 505, 538, 538, 550, 550, 571, 571, 584, 584, 595, 595, 599, 599, 617, 617, 622, 622], "H": [78, 78, 79, 79, 79, 87, 87, 87, 88, 93, 96, 96, 96, 96, 96, 109, 109, 109, 109, 109, 132, 132, 132, 137, 142, 142, 142, 151, 151, 151, 155, 155, 155, 160, 175, 175, 175, 180, 180, 180, 193, 193, 197, 197, 208, 214, 214, 214, 284, 291, 291, 302, 302, 302, 313, 313, 313, 330, 330, 330, 336, 336, 346, 346, 346, 351, 351, 359, 359, 359, 381, 381, 381, 388, 390, 390, 390, 392, 392, 402, 412, 412, 412, 417, 417, 417, 425, 425, 425, 440, 440, 440, 445, 446, 476, 476, 492, 492, 492, 501, 501, 501, 506, 506, 533, 533, 533, 582, 582, 582, 583, 589, 589, 589, 597, 597, 597, 627, 627, 627]}, "dispersion_cm-1": {"(ζ, 0, 0)": {"ζ = 0": [0, 0, 0, 85, 92, 92, 92, 100, 100, 100, 100, 100, 105, 105, 105, 118, 118, 118, 122, 129, 129, 129, 136, 136, 136, 139, 139, 139, 148, 148, 148, "…", 591, 597, 597, 606, 606, 616, 616, 616, 623], "ζ = 1/2*": [47, 47, 82, 82, 85, 89, 89, 90, 95, 96, 99, 99, 101, 104, 106, "…", 604, 610, 620, 624, 624], "ζ = 1": [78, 78, 79, 79, 79, 87, 87, 87, 88, 93, 96, 96, 96, 96, 96, 109, 109, 109, 109, 109, 132, 132, 132, 137, 142, 142, 142, 151, 151, 151, 155, 155, 155, 160, 175, 175, 175, "…", 582, 582, 582, 583, 589, 589, 589, 597, 597, 597, 627, 627, 627]}, "(ζ, ζ, 0)": {"ζ = 0": [0, 0, 0, 85, 92, 92, 92, 100, 100, 100, 100, 100, 105, 105, 105, 118, 118, 118, 122, 129, 129, 129, 136, 136, 136, 139, 139, 139, 148, 148, 148, "…", 591, 597, 597, 606, 606, 616, 616, 616, 623], "ζ = 1/4*": [30, 34, 59, 78, 85, 87, 91, 95, 97, 99, 103, 104, 108, 108, 109, "…", 603, 616, 618, 620, 623], "ζ = 1/2": [56, 56, 68, 68, 82, 82, 95, 95, 96, 96, 102, 102, 106, 106, 110, 110, 120, 120, 121, 121, 124, 124, 127, 127, 132, 132, 135, 135, 144, 144, "…", 584, 584, 595, 595, 599, 599, 617, 617, 622, 622]}, "(ζ, ζ, ζ)": {"ζ = 0": [0, 0, 0, 85, 92, 92, 92, 100, 100, 100, 100, 100, 105, 105, 105, 118, 118, 118, 122, 129, 129, 129, 136, 136, 136, 139, 139, 139, 148, 148, 148, "…", 591, 597, 597, 606, 606, 616, 616, 616, 623], "ζ = 1/2*": [66, 66, 66, 66, 68, 68, 68, 68, 107, 107, 107, 107, 116, 116, 116, 116, 119, 119, 119, 119, 128, 128, 128, 128, 141, 141, 141, 141, 147, 147, 147, 147, 151, 151, 151, 151, 191, 191, 191, 191, 200, 200, 200, 200, 209, 209, 209, 209, 309, 309, 309, 309, 311, 311, 311, 311, 332, 332, 332, 332, "…", 504, 504, 504, 504, 544, 544, 544, 544, 577, 577, 577, 577, 597, 597, 597, 597, 619, 619, 619, 619], "ζ = 1": [78, 78, 79, 79, 79, 87, 87, 87, 88, 93, 96, 96, 96, 96, 96, 109, 109, 109, 109, 109, 132, 132, 132, 137, 142, 142, 142, 151, 151, 151, 155, 155, 155, 160, 175, 175, 175, "…", 582, 582, 582, 583, 589, 589, 589, 597, 597, 597, 627, 627, 627]}}, "density_of_states": {"bin_width_cm-1": 40, "percent_of_modes": [0, 3, 12, 12, 8, 4, 0, 6, 10, 11, 10, 4, 7, 3, 6, 4]}, "mean_frequency_cm-1": 316, "mean_frequency_by_element_cm-1": {"Tm": 149, "O": 428}, "debye_temperature_of_the_mean_frequency_K": 607, "widest_gap_cm-1": 60, "branch_groups": [{"branches": 48, "range_cm-1": [0, 224], "kinetic_energy_percent": {"Tm": 96}}, {"branches": 56, "range_cm-1": [284, 510], "kinetic_energy_percent": {"O": 97}}, {"branches": 16, "range_cm-1": [531, 627], "kinetic_energy_percent": {"O": 98}}], "zero_point_energy_meV_per_atom": 58.8, "vibrational_free_energy_meV_per_atom": {"50 K": 59, "100 K": 57, "200 K": 46, "298 K": 28, "600 K": -66, "1000 K": -248}, "vibrational_entropy_J_per_K_mol_atoms": {"50 K": 1.6, "100 K": 5.7, "200 K": 14.4, "298 K": 21.7, "600 K": 37.1, "1000 K": 49.4}, "isochoric_heat_capacity_J_per_K_mol_atoms": {"50 K": 3.6, "100 K": 8.8, "200 K": 16.3, "298 K": 20.0, "600 K": 23.5, "1000 K": 24.4}, "isochoric_specific_heat_at_298_K_J_per_g_K": 0.26, "mean_on_site_force_constant_N_per_m": {"Tm": 271, "O": 184}, "rms_displacement_along_one_axis_at_298_K_Å": {"Tm": 0.059, "O": 0.071}, "rms_displacement_along_one_axis_at_0_K_Å": {"Tm": 0.028, "O": 0.052}}, "measured": ["The measured heat capacity is 23.34 J/(K·mol of atoms), at 298 K (quoted by the CRC Handbook of Chemistry and Physics, 2000).", "The measured standard entropy is 27.95 J/(K·mol of atoms), at 298 K, from low-temperature heat capacities (quoted by Zhang, thesis, 2016).", "The measured highest Raman-active phonon that isn't an LO mode is 604 cm⁻¹, by Raman scattering (quoted by Abrashev et al., Journal of Applied Physics, 2014).", "A measured heat capacity is at constant pressure, and so tends to lie above one at constant volume. It also includes any share of the spins and of the conduction electrons.", "A measured entropy includes any share of the spins and of the conduction electrons, and what expansion adds, which a value at a fixed volume leaves out.", "A measured frequency includes anharmonicity, which a harmonic one leaves out, and a mode that the measurement doesn't see can lie higher.", "Measured: Debye temperature 365.6 K (Mn2O3 type, polycrystal, 293 K, from elastic constants, 96% dense).", "Measured: heat capacity 116.7 J/(mol K) (298 K).", "Measured: heat capacity 27.9 cal/(mol K) (single crystal, 298 K).", "Measured: standard entropy 139.7 J/(mol K) (298.15 K, evaluated compilation).", "Measured: standard entropy 139.75 J/(mol K) (298 K)."], "ground_state": {"method": "r²SCAN", "program": "our DFT code", "energy_above_hull_meV_per_atom": 0, "magnetic_order_without_4f_moments": "none"}, "notes_on_the_results": {"notes": ["The zone's boundary is listed only where a wave doubles the cell. The softest mode there has 91% of its kinetic energy on Tm, and moves the atoms mostly across the wavevector. Tm moves furthest.", "The remaining notes are on the crystal's structure and ground state.", "Learned potentials relaxed some other structures of this formula and put them higher, and DFT didn't calculate them, so one may still be lower."]}, "run_times": {"this_property": ["Our DFT code, r²SCAN single point (40 atoms, 32 k-points): 28 s on 4 vCPUs (AMD EPYC).", "Our DFT code, r²SCAN single point, 48 runs: from 20 s (40 atoms, 32 k-points) to 62 s (80 atoms, 16 k-points) on 16 vCPUs, summing to 33 min.", "Our DFT code, r²SCAN DFPT permittivity and Born charges with their ground state (40 atoms, 3×3×3 k-mesh): 1.8 min on 16 vCPUs (AMD EPYC).", "phonopy, phonon spectrum and thermal properties from given force constants (40 atoms): 5 s on 4 vCPUs (AMD EPYC).", "phonopy, phonon density of states from given force constants (40 atoms): 3 s on 4 vCPUs (AMD EPYC).", "phonopy, phonon dispersion from given force constants (40 atoms): 2 s on 4 vCPUs (AMD EPYC).", "Together these used 9.5 vCPU-hours."]}}